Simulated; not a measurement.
{"formula": "Sr3La4O9", "space_group": "Cc", "property": "refractive index and optical absorption", "method": {"name": "r²SCAN by independent particles, moved to HSE06's gap, without excitons, local fields, phonons or spin–orbit coupling", "program": "dft", "known_error": "In our tests on 54 crystals with direct gaps over 1.2 eV, it missed the refractive index measured below the gap by 3% on average, while Abbe numbers were about a quarter too high, and absorption near the edge was often only half the measured."}, "notes": ["r²SCAN misplaces the f levels of La, so the transitions from or to them are unreliable.", "The remaining notes are on the crystal's structure and ground state.", "The gap in r²SCAN is typically 20 to 30% too narrow, by our tests."], "structure": {"cell": {"a": 11.781, "b": 7.293, "c": 13.427, "beta": 115.21}, "sites": [["Sr", "4a", 0, 0.0652, 0], ["Sr", "4a", 0.0964, 0.1603, 0.276], ["Sr", "4a", 0.1809, 0.4188, 0.9453], ["La", "4a", 0.0961, 0.3593, 0.6592], ["La", "4a", 0.3056, 0.1249, 0.5674], ["La", "4a", 0.3541, 0.3124, 0.225], ["La", "4a", 0.376, 0.1292, 0.863], ["O", "4a", 0.0643, 0.1377, 0.847], ["O", "4a", 0.0927, 0.2656, 0.4725], ["O", "4a", 0.1281, 0.3467, 0.1071], ["O", "4a", 0.1983, 0.0576, 0.682], ["O", "4a", 0.2924, 0.4299, 0.8196], ["O", "4a", 0.3316, 0.1756, 0.3971], ["O", "4a", 0.3696, 0.1863, 0.0443], ["O", "4a", 0.3823, 0.4195, 0.622], ["O", "4a", 0.481, 0.0244, 0.7516]], "relaxed_in": "r²SCAN", "starting_structure": "a calculated one from the Materials Project"}, "values": {"refractive_index_at_long_wavelengths": 1.99, "electronic_permittivity": 3.95, "refractive_index_at_589_nm": 2.02, "refractive_index_at_589_nm_by_polarisation": {"along c": 2.01, "along b": 2.03, "perpendicular to the bc plane": 2.03}, "birefringence_at_long_wavelengths": 0.018, "birefringence_at_589_nm": 0.02, "abbe_number": 38, "onset_of_direct_absorption_at_1_per_μm_eV": 5.55, "onset_above_band_gap_eV": 0.24, "onset_of_direct_absorption_at_10_per_μm_eV": 5.87, "direct_absorption_at_589_nm_per_μm": 0, "efficiency_of_an_ideal_solar_cell_0.5_μm_thick_by_direct_absorption_percent": 0.0}, "ground_state": {"method": "r²SCAN", "program": "dft", "energy_above_hull_meV_per_atom": 38, "magnetic_order": "none"}, "notes_on_the_results": {"notes": ["Every transition is moved up by 1.02 eV, which makes the least direct gap 5.33 eV, as in HSE06. The band gap in HSE06 is 5.31 eV, and without phonons nothing is absorbed between the two.", "The transition across r²SCAN's least direct gap, at Γ, is weak: its Kane energy 2|p|²/m is 0.01 eV, as a mean over polarisations. The first transition at that point whose mean Kane energy is 1 eV or more lies 0.80 eV higher.", "The polarisations' onsets lie close together: their spread, from where one reaches 1 per μm to where all do, is 0.06 eV.", "Up to 12 eV, the mean ε₂, smoothed, has peaks of 5.4 at 7.2 eV and 5.5 at 9.8 eV.", "The onsets share the error of HSE06's gap. In our tests on crystals other than halides to which it gave 4 to 6 eV, HSE06 missed 14 measured band gaps by 0.4 eV on average, nearly always too narrow, and 28 edges of absorption by as much, either way."]}, "run_times": {"this_property": ["HSE06 single point with band energies (32 atoms, 15 k-points, bands at 5 k-points): 65 s on 16 vCPUs (AMD EPYC).", "r²SCAN single point with independent-particle optics, 2 runs (32 atoms, 32 k-points): 27 s (1 k-point for the optics, 185 empty bands) and 17 min (232 empty bands) on 16 vCPUs (AMD EPYC).", "Together these used 5.0 vCPU-hours."]}}